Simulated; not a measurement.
{"formula": "Cs2CoF4", "space_group": "I4/mmm", "property": "electric field gradients and quadrupole couplings", "method": {"name": "r²SCAN+U (U = 2.3 eV on Co)", "program": "dft", "known_error": "In our tests on 74 crystals, none a known magnet or with a U, 83 quadrupole couplings lay typically 10% from the measured ones, but small ones can be far off, and in four salts with nearly degenerate d orbitals Fe's Mössbauer splittings were mostly 1.6 to 3 times too large."}, "notes": ["The gradients are for atoms at rest. Vzz is the tensor's principal value of largest size. A coupling is the size of eQVzz/h, for the isotope's tabulated quadrupole moment Q (Stone, IAEA, INDC(NDS)-0833, 2021). A site's number counts its element's sites in the structure's order.", "The gradients are those of the magnetic state, whose order, uneven filling of the orbitals or slight distortion can give a site a gradient or an asymmetry that the structure's symmetry forbids. Where it makes a site's atoms differ, the largest is given. An NQR line leaves out the hyperfine field of that order, which would split it.", "The remaining notes are on the crystal's structure and ground state.", "In our tests on five chlorides and bromides, the gap in r²SCAN with a U was up to 1.5 eV too narrow. We have tested no fluoride, whose gap may be several eV too narrow.", "r²SCAN+U can choose the wrong magnetic order, or give one to a crystal that really has none."], "caution": "The crystal's structure or ground state is in some doubt; see the notes after the results.", "structure": {"cell": {"a": 4.255, "c": 14.591}, "sites": [["Cs", "4e", 0, 0, 0.3524], ["Co", "2a", 0, 0, 0], ["F", "4c", 0, 0.5, 0], ["F", "4e", 0, 0, 0.1374]], "relaxed_in": "r²SCAN+U (U = 2.3 eV on Co)", "starting_structure": "a calculated one from the Alexandria database"}, "values": {"sites": {"Cs": {"Vzz_1e21_V_per_m2": 1.98, "asymmetry": 0.05, "isotope": "133Cs", "quadrupole_coupling_size_MHz": 0.164, "highest_NQR_line_MHz": 0.035}, "Co": {"Vzz_1e21_V_per_m2": 8.92, "asymmetry": 0.39, "Vzz_axis": "at 63° to its shortest bond (to F)", "isotope": "59Co", "quadrupole_coupling_size_MHz": 90.6, "highest_NQR_line_MHz": 19.1}, "F1": {"Vzz_1e21_V_per_m2": 8.75, "asymmetry": 0.11}, "F2": {"Vzz_1e21_V_per_m2": 5.87, "asymmetry": 0.2}}}, "ground_state": {"method": "r²SCAN+U", "program": "dft", "energy_above_hull_meV_per_atom": 0, "magnetic_order": "antiferromagnetic"}, "notes_on_the_results": {"notes": ["By Löwdin's projections, Co's d orbitals hold 7.18 electrons, and dxy + dx²−y² − (dxz + dyz)/2 − dz² is +0.30, with z along the axis of Vzz. These counts move charge from anions to cations, so they compare only between sites with like neighbours, and to about 0.03 electron. A positive imbalance makes Vzz more positive, but uneven p orbitals, which aren't counted, often outweigh it.", "The remaining notes are on the crystal's structure and ground state.", "The electrons with a U may settle in several states, and this is the lowest that a search found in this cell."]}, "run_times": {"this_property": ["r²SCAN+U single point with electric field gradients (14 atoms, 144 k-points, spin-polarised): 36 s on 16 vCPUs (Intel Xeon).", "r²SCAN+U single point (14 atoms, 144 k-points, spin-polarised): 38 s on 16 vCPUs (Intel Xeon).", "Together these used 20 vCPU-minutes."]}}